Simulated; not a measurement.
{"formula": "BiVO3", "space_group": "P2_1/c", "property": "relaxed structure and formation energy", "method": {"name": "r²SCAN+U (U = 1 eV on V)", "program": "dft", "known_error": "On oxides and halides with a U in our tests, it missed measured formation enthalpies by 0.03 eV per atom and volumes by 1% on average."}, "notes": ["A learned potential took the relaxation's first steps, and DFT finished it. No distortion of lower symmetry was looked for, except any that an order of spins or orbitals brings, so the crystal may be unstable against one.", "The values with spin–orbit coupling rest on a further run, with no atom moved and the spins started along c. All the others leave it out. In our tests on four compounds of Pb, formation energies lay 0.12 eV per atom below measured enthalpies on average without the coupling, and 0.03 below with it.", "The hull is built from a list of measured and predicted phases of these elements, in the same method. Most of those were relaxed by a learned potential and then loosely by DFT, which in a few left the potential's cell as it was.", "The energies of the metals with a U, and of O₂, F₂ and Cl₂, each have a shift that is fitted to measured formation enthalpies.", "A label such as V1 counts that element's sites, in the structure's order.", "The formation energy is relative to rhombohedral Bi, V's fitted energy and O₂'s fitted energy.", "In our tests on oxides, the gap in r²SCAN with a U missed measured ones by 0.5 eV on average, and was about as often too wide as too narrow.", "r²SCAN+U can choose the wrong magnetic order, or give one to a crystal that really has none.", "With a U, an order of the d orbitals can distort a crystal far more than it really does."], "caution": "Some of these results are doubtful; see the notes after them.", "values": {"formation_energy_eV_per_atom": -1.926, "energy_above_hull_meV_per_atom": 57, "band_gap_eV": 1.07, "gap_is_direct": false, "least_direct_gap_eV": 1.3, "density_g_per_cm3": 8.51, "volume_Å3_per_atom": 12.02, "magnetic_order": "antiferromagnetic", "kind_of_order_is_decided_in_this_method": true, "net_moment_μB_per_formula_unit": 0.0, "formation_energy_with_spin_orbit_eV_per_atom": -1.829, "band_gap_with_spin_orbit_eV": 0.98, "dimensions_of_bonding": 3, "is_polar": false, "nearest_neighbours_Å": {"V–O": 1.99, "Bi–O": 2.27}, "neighbours": {"Bi": "8 O at 2.27 to 2.77 Å [2 more O at 3.23 to 3.26 Å]", "V1": "6 O (2 at 1.99, 2 at 2.03 and 2 at 2.09 Å) [VO₆ octahedron]", "V2": "6 O (2 at 2.00, 2 at 2.02 and 2 at 2.08 Å) [VO₆ octahedron]", "O1": "2 V at 1.99 and 2.08 Å (148° apart) and 3 Bi (1 at 2.32, 1 at 2.64 and 1 at 2.75 Å)", "O2": "2 V at 2.02 and 2.03 Å (149° apart) and 3 Bi (1 at 2.39, 1 at 2.66 and 1 at 2.77 Å)", "O3": "2 V at 2.00 and 2.09 Å and 2 Bi at 2.27 and 2.47 Å"}, "shortest_distances_of_other_pairs_Å": {"Bi–V": 3.2, "Bi–Bi": 3.86, "V–V": 3.91}, "lowest_mixture_of_other_formulas": [{"formula": "Bi6V3O16", "space_group": "Pnma", "share_of_atoms": 0.606, "formation_energy_eV_per_atom": -1.861, "structure_is_from": "the Materials Project"}, {"formula": "V3O5", "space_group": "P-1", "share_of_atoms": 0.339, "formation_energy_eV_per_atom": -2.519, "structure_is_from": "the Materials Project"}, {"formula": "Bi", "share_of_atoms": 0.054}], "energy_above_that_mixture_meV_per_atom": 57}, "structure": {"cell": {"a": 5.436, "b": 5.613, "c": 9.547, "beta": 124.39}, "sites": [["Bi", "4e", 0.2383, 0.0453, 0.7451], ["V", "2a", 0, 0, 0], ["V", "2d", 0.5, 0, 0.5], ["O", "4e", 0.1417, 0.2005, 0.4566], ["O", "4e", 0.2569, 0.7025, 0.4539], ["O", "4e", 0.3513, 0.0267, 0.2553]], "relaxed_in": "r²SCAN+U (U = 1 eV on V)", "before_relaxation": {"source": "a calculated one from the Materials Project", "space_group": "Pnma", "cell": {"a": 5.635, "b": 7.83, "c": 5.413}, "sites": [["Bi", "4c", 0.0477, 0.25, 0.49], ["V", "4a", 0, 0, 0], ["O", "4c", 0.4732, 0.25, 0.596], ["O", "8d", 0.201, 0.5449, 0.6924]]}}, "notes_on_the_results": {"notes": ["The crystal's relaxation began in space group Pnma with 20 atoms in the primitive cell, and didn't keep that symmetry.", "Another structure of this formula, one built by analogy with a form of BiCrO₃, in space group C2/c, lies 9 meV per atom below the crystal. That structure has a formation energy of −1.935 eV per atom and 12.4 Å³ per atom, and is listed with 20 atoms in its primitive cell. On its own mesh of k-points, that structure's gap is 0.9 eV in r²SCAN+U (a full calculation may find another magnetic order, and a gap that differs by about 1 eV).", "Occupations of the d shells' natural orbitals, out of 1 for each spin, with U = 1 eV on V: V2, majority 0.98, 0.97, 0.28, 0.22, 0.17 and minority 0.22, 0.20, 0.11, 0.08, 0.07; V1, majority 0.98, 0.97, 0.28, 0.21, 0.18 and minority 0.22, 0.19, 0.10, 0.08, 0.07.", "The electrons with a U may settle in several states, and this is the lowest that a search found in this cell. The orbitals with a U have less symmetry than the starting structure, and the atoms were free to follow.", "The band gap is indirect, from the zone-boundary point k = (0.5, 0.5, 0) to a point near k = (0.47, 0.05, −0.03). The least direct gap lies at a point near k = (0.29, 0.48, −0.76). Here k is in the reciprocal axes of the conventional cell."]}, "run_times": {"relaxation_and_ground_state": ["The learned potential PET-OMat, first guess at the structure, which DFT may not use (20 atoms): 10 s on 4 vCPUs (AMD EPYC).", "r²SCAN+U single point, 14 runs (20 atoms): from 14 s (24 k-points, spin-polarised, light settings) to 2.8 min (36 k-points, spin-polarised, light settings) on 4 vCPUs, summing to 13 min.", "r²SCAN+U single point, 18 runs (spin-polarised, light settings): from 14 s (20 atoms, 36 k-points) to 3.5 min (40 atoms, 3×3×3 k-mesh) on 16 vCPUs, summing to 23 min.", "r²SCAN+U search for the lowest filling of the orbitals, 3 runs (20 atoms, spin-polarised, light settings): from 30 s (12 k-points) to 4.2 min (18 k-points) on 4 vCPUs (AMD EPYC), summing to 5.4 min.", "r²SCAN+U relaxation, 7 runs (20 atoms, spin-polarised): from 84 s (160 k-points, 2 steps) to 5.6 min (36 k-points, 10 steps) on 16 vCPUs, summing to 19 min.", "r²SCAN+U single point with band energies, 3 runs (20 atoms, 160 k-points, spin-polarised): from 40 s (bands at 30 k-points) to 2.1 min (bands at 59 k-points) on 16 vCPUs (AMD EPYC), summing to 3.8 min.", "r²SCAN+U+SOC single point with band energies (20 atoms, 24 k-points, bands at 20 k-points): 2.1 min on 16 vCPUs (Intel Xeon).", "Together these used 14 vCPU-hours."]}}